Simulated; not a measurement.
{"formula": "FeRh9Pt2", "space_group": "P4/mmm", "property": "relaxed structure and formation energy", "method": {"name": "r²SCAN", "program": "dft", "known_error": "On magnetic metals in our tests, it missed measured formation enthalpies by 0.08 eV per atom and volumes by 2% on average. Its competing phases and elements may have used any of our builds. Put on one zero, their energies agreed within 0.13 meV per atom in nine of ten, but about one magnetic run in fifty ended in another state."}, "notes": ["A learned potential took the relaxation's first steps, and DFT finished it. No distortion of lower symmetry was looked for, except any that an order of spins or orbitals brings, so the crystal may be unstable against one.", "The values with spin–orbit coupling rest on a further run, with no atom moved and the spins started along c. All the others leave it out.", "The hull is built from a list of measured and predicted phases of these elements, in the same method. Most of those were relaxed by a learned potential and then loosely by DFT, which in a few left the potential's cell as it was.", "In our tests the cohesive energies of 22 transition metals missed by 0.4 eV per atom on average, and a compound carries its elements' errors in proportion.", "The states at the Fermi level are averaged over about 0.1 eV.", "A label such as Rh1 counts that element's sites, in the structure's order.", "The formation energy is relative to ferromagnetic bcc Fe, fcc Rh and fcc Pt.", "Our list of phases has no other structure of this formula, so none was compared.", "r²SCAN puts the magnetic metals Cr, Fe and Co too low in energy beside many of their compounds, so one that has been made can seem unstable, most of all where that element is among its competing phases. In our tests, the formation energies of CoSb, Co₂P, Zr₂Co, HfCo₂, FeGe, FeSi and Cr₃Si lay about 0.1 to 0.2 eV per atom above measured ones, but those of Pt's alloys with Cr or Fe (CrPt₃, FePt, FePt₃ and Fe₃Pt) lay about as far below.", "r²SCAN can give a metal moments that are too large, or that the real one lacks, and can choose the wrong order."], "structure": {"cell": {"a": 3.819, "c": 11.438}, "sites": [["Fe", "1a", 0, 0, 0], ["Rh", "1c", 0.5, 0.5, 0], ["Rh", "2e", 0, 0.5, 0.5], ["Rh", "2h", 0.5, 0.5, 0.3308], ["Rh", "4i", 0, 0.5, 0.1621], ["Pt", "2g", 0, 0, 0.334]], "relaxed_in": "r²SCAN", "before_relaxation": {"source": "a calculated one from the Alexandria database", "space_group": "P4/mmm", "cell": {"a": 3.854, "c": 11.536}, "sites": [["Fe", "1a", 0, 0, 0], ["Rh", "1c", 0.5, 0.5, 0], ["Rh", "2e", 0, 0.5, 0.5], ["Rh", "2h", 0.5, 0.5, 0.3309], ["Rh", "4i", 0, 0.5, 0.1613], ["Pt", "2g", 0, 0, 0.3329]]}}, "values": {"formation_energy_eV_per_atom": -0.047, "energy_above_hull_meV_per_atom": 43, "cohesive_energy_eV_per_atom": 5.46, "band_gap_eV": 0.0, "states_at_fermi_level_per_eV_per_atom": 1.24, "unenhanced_sommerfeld_coefficient_mJ_per_K2_per_mol_of_atoms": 2.93, "density_g_per_cm3": 13.66, "volume_Å3_per_atom": 13.9, "magnetic_order": "ferromagnetic", "kind_of_order_is_decided_in_this_method": true, "net_moment_μB_per_formula_unit": 4.18, "formation_energy_with_spin_orbit_eV_per_atom": -0.051, "band_gap_with_spin_orbit_eV": 0.0, "states_at_fermi_level_with_spin_orbit_per_eV_per_atom": 1.21, "dimensions_of_bonding": 3, "is_polar": false, "nearest_neighbours_Å": {"Fe–Rh": 2.66, "Rh–Rh": 2.66, "Rh–Pt": 2.69}, "neighbours": {"Fe": "12 Rh (8 at 2.66 and 4 at 2.70 Å) [cuboctahedron]", "Rh1": "8 Rh at 2.66 Å and 4 Fe at 2.70 Å [cuboctahedron]", "Rh2": "4 Pt at 2.69 Å and 8 Rh (4 at 2.70 and 4 at 2.72 Å) [cuboctahedron]", "Rh3": "4 Pt at 2.70 Å and 8 Rh (4 at 2.71 and 4 at 2.72 Å) [cuboctahedron]", "Rh4": "2 Fe at 2.66 Å, 8 Rh (2 at 2.66, 4 at 2.70 and 2 at 2.71 Å) and 2 Pt at 2.74 Å [cuboctahedron]", "Pt": "12 Rh (4 at 2.69, 4 at 2.70 and 4 at 2.74 Å) [cuboctahedron]"}, "shortest_distances_of_other_pairs_Å": {"Pt–Pt": 3.8, "Fe–Fe": 3.82, "Fe–Pt": 3.82}, "lowest_mixture_of_other_formulas": [{"formula": "Rh", "share_of_atoms": 0.667}, {"formula": "FeRhPt2", "space_group": "P4/mmm", "share_of_atoms": 0.333, "formation_energy_eV_per_atom": -0.27, "structure_is_from": "OQMD"}], "energy_above_that_mixture_meV_per_atom": 43}, "run_times": {"relaxation_and_ground_state": ["The learned potential PET-OMat, first guess at the structure, which DFT may not use (12 atoms): 17 s on 4 vCPUs (AMD EPYC).", "r²SCAN single point, 6 runs (12 atoms): from 18 s (243 k-points, light settings) to 54 s (256 k-points, spin-polarised, light settings) on 4 vCPUs (Intel Xeon), summing to 3.8 min.", "r²SCAN single point, 10 runs (spin-polarised): from 12 s (24 atoms, 128 k-points, light settings) to 88 s (24 atoms, 400 k-points) on 16 vCPUs, summing to 5.3 min.", "r²SCAN relaxation, 5 runs (spin-polarised): from 17 s (12 atoms, 256 k-points, 5 steps) to 90 s (24 atoms, 400 k-points, 4 steps) on 16 vCPUs (AMD EPYC), summing to 2.9 min.", "r²SCAN relaxation, 2 runs (24 atoms, 120 k-points, spin-polarised, 4 steps): 10 to 11 min each on 16 vCPUs (AMD EPYC).", "r²SCAN single point, 3 runs (24 atoms, spin-polarised): from 2.5 min to 6.7 min (both of those: 320 k-points) on 32 vCPUs, summing to 15 min.", "r²SCAN single point with band energies (12 atoms, 800 k-points, bands at 126 k-points, spin-polarised): 39 s on 16 vCPUs (Intel Xeon).", "r²SCAN single point with density of states (12 atoms, 128 k-points, 1,024-point k-mesh for the density of states, spin-polarised): 24 s on 16 vCPUs (Intel Xeon).", "r²SCAN+SOC single point with density of states (12 atoms, 128 k-points, 1,024-point k-mesh for the density of states): 44 s on 16 vCPUs (AMD EPYC).", "Together these used 17 vCPU-hours."]}}